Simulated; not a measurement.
{"formula": "TmZn12", "space_group": "I4/mmm", "property": "Bader charges", "method": {"name": "r²SCAN, with Bader's analysis of the density", "program": "our DFT code", "known_error": "In our tests on ten compounds of lanthanides with 4f in the core, our DFT code's charge on the lanthanide was 0.03 to 0.08 e higher than VASP's, and no other element's differed by more."}, "notes": ["Sites are numbered by element in the order of the structure's list, and are given only where an element's atoms differ by 0.05 e or more.", "A Bader charge is not an oxidation state: in a salt it's usually smaller, and in an alloy it also counts how the atoms share the space.", "Our own script averages the atoms' charges, and gives any maximum of the density on a bond between two like atoms of a non-metal or metalloid to those atoms.", "Electrons between the atoms, as in an electride, count as an atom's unless the density has a maximum there.", "The remaining notes are on the crystal's structure and ground state.", "Tm is calculated as trivalent, with its 4f electrons held in the core, so their moment and levels are left out. Its PAW file is pslibrary's, regenerated with an added f projector that was set by agreement with VASP."], "structure": {"cell": {"a": 8.716, "c": 5.112}, "sites": [["Tm", "2a", 0, 0, 0], ["Zn", "8f", 0.25, 0.25, 0.25], ["Zn", "8i", 0.3538, 0, 0], ["Zn", "8j", 0.2835, 0.5, 0]], "relaxed_in": "r²SCAN", "starting_structure": "a calculated one from the Materials Project"}, "values": {"mean_charges_e": {"Tm": 1.54, "Zn": -0.13}, "charges_of_unlike_sites_e": {"Zn1": -0.14, "Zn2": -0.07, "Zn3": -0.18}, "mean_basin_volumes_Å3": {"Tm": 16.4, "Zn": 14.8}}, "ground_state": {"method": "r²SCAN", "program": "our DFT code", "energy_above_hull_meV_per_atom": 0, "magnetic_order_without_4f_moments": "none"}, "run_times": {"this_property": ["Our DFT code, r²SCAN single point with Bader charges (13 atoms, 500 k-points): 32 s on 4 vCPUs (AMD EPYC)."]}}